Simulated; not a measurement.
{"formula": "PdCuGa4", "space_group": "I4/mcm", "property": "Bader charges", "method": {"name": "r²SCAN, with Bader's analysis of the density", "program": "our DFT code", "known_error": "In our tests on over 100 crystals, our DFT code's and VASP's mean charges of an element differed by 0.01 e in the median, and by about 0.3 e at most, in perchlorates, where our DFT code's match a calculation with all the electrons."}, "notes": ["A Bader charge is not an oxidation state: in a salt it's usually smaller, and in an alloy it also counts how the atoms share the space.", "Our own script averages the atoms' charges, and gives any maximum of the density on a bond between two like atoms of a non-metal or metalloid to those atoms.", "Electrons between the atoms, as in an electride, count as an atom's unless the density has a maximum there."], "structure": {"cell": {"a": 6.081, "c": 10.29}, "sites": [["Pd", "4a", 0, 0, 0.25], ["Cu", "4c", 0, 0, 0], ["Ga", "16l", 0.153, 0.653, 0.1297]], "relaxed_in": "r²SCAN", "starting_structure": "a calculated one from the Alexandria database"}, "values": {"mean_charges_e": {"Pd": -0.88, "Cu": -0.09, "Ga": 0.24}, "mean_basin_volumes_Å3": {"Pd": 17.9, "Cu": 13.6, "Ga": 15.9}}, "ground_state": {"method": "r²SCAN", "program": "our DFT code", "energy_above_hull_meV_per_atom": 66, "magnetic_order": "none"}, "run_times": {"this_property": ["Our DFT code, r²SCAN single point with Bader charges (12 atoms, 8×8×8 k-mesh): 47 s on 4 vCPUs (AMD EPYC)."]}}